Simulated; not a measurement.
{"material": "amorphous Al₀.₉Hf₀.₁O₁.₁₃N₀.₂₈ on GaN", "family": "amorphous insulators on GaN and silicon carbide", "design": {"channel": "GaN", "host": "Al", "guest": "Hf", "share": 0.1, "nitrogen": 0.2}, "what": "one periodic stack of amorphous Al₀.₉Hf₀.₁O₁.₁₃N₀.₂₈ and GaN(0001), with two interfaces", "formula": "Al49Ga120Hf5H18N137O67", "method": "Quenched from the melt with the learned potential PET-MAD, and partly relaxed in r²SCAN with the channel's inner planes held. The barriers use this stack's line-up, HSE06 edges for the channel, and dielectric-dependent PBE0 edges for the vibrating glass. The channel is two mirrored halves, whose backs are capped with hydrogen and face each other across a gap.", "check_against_measurements": {"summary": "Barriers for holes were compared with 18 photoemission values from three groups, mostly of simple oxides on GaN. A change of insulator within one group's values was 0.63 eV off, against 1.03 eV for predicting no change, but among the metal oxides alone it was hardly better than predicting no change. Barriers for electrons failed the same check (1.6 eV off, no better than no change), and oxynitrides, the interface's own dipole and the other properties are unchecked.", "properties": {"barrier for holes": {"bar": "missed, with an error in a change of 0.63 eV, where 0.5 was allowed and predicting no change gives 1.03", "least_change_taken_as_resolved": "0.65 eV"}}, "failed": {"barrier for electrons": "an error in a change of 1.63 eV, against a bar of 0.50 and 1.60 for predicting no change"}}, "known_limit": "Against 12 measured cases on GaN and SiC, ten of this method's conduction edges were within about 0.8 eV, as often high as low. MgO's was about 3 eV too low, and that of an oxide of Al and Ti 1.5 eV too high. So a change in the barrier for electrons between insulators was no better than predicting none.", "caveats": ["By our own rule, a cell is partly crystallised if its cations' strongest Bragg peak is over half a perfect crystal's. Glassy ones have 0.15 to 0.4 of it, and some lie between.", "The hybrid's gaps of these glasses can miss those of real films by about 2 eV either way. Silica's is 9.9 eV against a measured 8.9 (Afanas'ev and Stesmans, 2000), and MgO's barriers on GaN are 2.3 eV for holes and 0.1 for electrons, against a measured 1.2 and 2.8 (Supardan and colleagues, 2019)."], "against_photoemission": "This very pair wasn't compared. In the check's Al₂O₃ on GaN, the insulator's conduction edge over the channel's valence edge is 0.13 eV above the median of 3 series of measurements (whose values span 0.8 eV), and the barrier for holes is within 0.1 eV of the median of 2 series of measurements (whose values span 0.8 eV). Nitrogen moves the valence edge, and this design may miss by another amount.", "quench_ps": 13.8, "partly_crystallised": false, "strongest_bragg_peak_of_the_cations": 0.202, "barriers_ev": {"electrons": 1.814, "holes": 0.743}, "r2scan_gap_at_one_k_point_ev": 1.356, "largest_force_left_ev_angstrom": 0.098, "structure_from_learned_potential": {"lattice_angstrom": [[9.567, 5.524, 0.0], [-9.567, 5.524, 0.0], [0.0, 0.0, 45.912]], "sites_fractional": [["Ga", 0.0032, 0.5052, 0.613], ["Ga", 0.1727, 0.8371, 0.6089], ["Ga", 0.9987, 0.0004, 0.6084], ["Ga", 0.1694, 0.3376, 0.6086], ["Ga", 0.3374, 0.6699, 0.6116], ["Ga", 0.3372, 0.1701, 0.6103], ["Ga", 0.5003, 0.5024, 0.6113], ["Ga", 0.6683, 0.8269, 0.6124], ["Ga", 0.5084, 0.9996, 0.6093], ["Ga", 0.6656, 0.3302, 0.6134], ["Ga", 0.8338, 0.6634, 0.6102], ["Ga", 0.8332, 0.1672, 0.6121], ["N", 0.169, 0.6679, 0.5971], ["N", 0.34, 0.0041, 0.5969], ["N", 0.1686, 0.1681, 0.5967], ["N", 0.3366, 0.503, 0.5969], ["N", 0.5022, 0.8308, 0.5961], ["N", 0.5022, 0.3371, 0.5976], ["N", 0.668, 0.6611, 0.5963], ["N", 0.8309, 0.9991, 0.597], ["N", 0.671, 0.1698, 0.5968], ["N", 0.8339, 0.4965, 0.598], ["N", 0.0024, 0.8338, 0.5971], ["N", 0.0011, 0.3376, 0.5977], ["Ga", 0.1668, 0.6658, 0.5546], ["Ga", 0.3348, 0.0008, 0.5542], ["Ga", 0.1673, 0.1669, 0.554], ["Ga", 0.3346, 0.5012, 0.5543], ["Ga", 0.5004, 0.8326, 0.5544], ["Ga", 0.5013, 0.3346, 0.5549], ["Ga", 0.6666, 0.6662, 0.5544], ["Ga", 0.8316, 0.9997, 0.5546], ["Ga", 0.6677, 0.1677, 0.5546], ["Ga", 0.8333, 0.4988, 0.5552], ["Ga", 0.9999, 0.8329, 0.5542], ["Ga", 0.9991, 0.334, 0.5549], ["N", 0.0, 0.5, 0.5406], ["N", 0.1667, 0.8333, 0.5406], ["N", 0.0, 0.0, 0.5406], ["N", 0.1667, 0.3333, 0.5406], ["N", 0.3333, 0.6667, 0.5406], ["N", 0.3333, 0.1667, 0.5406], ["N", 0.5, 0.5, 0.5406], ["N", 0.6667, 0.8333, 0.5406], ["N", 0.5, 0.0, 0.5406], ["N", 0.6667, 0.3333, 0.5406], ["N", 0.8333, 0.6667, 0.5406], ["N", 0.8333, 0.1667, 0.5406], ["Ga", 0.0, 0.5, 0.498], ["Ga", 0.1667, 0.8333, 0.498], ["Ga", 0.0, 0.0, 0.498], ["Ga", 0.1667, 0.3333, 0.498], ["Ga", 0.3333, 0.6667, 0.498], ["Ga", 0.3333, 0.1667, 0.498], ["Ga", 0.5, 0.5, 0.498], ["Ga", 0.6667, 0.8333, 0.498], ["Ga", 0.5, 0.0, 0.498], ["Ga", 0.6667, 0.3333, 0.498], ["Ga", 0.8333, 0.6667, 0.498], ["Ga", 0.8333, 0.1667, 0.498], ["N", 0.1667, 0.6667, 0.484], ["N", 0.3333, 1.0, 0.484], ["N", 0.1667, 0.1667, 0.484], ["N", 0.3333, 0.5, 0.484], ["N", 0.5, 0.8333, 0.484], ["N", 0.5, 0.3333, 0.484], ["N", 0.6667, 0.6667, 0.484], ["N", 0.8333, 1.0, 0.484], ["N", 0.6667, 0.1667, 0.484], ["N", 0.8333, 0.5, 0.484], ["N", 0.0, 0.8333, 0.484], ["N", 1.0, 0.3333, 0.484], ["Ga", 0.1667, 0.6667, 0.4414], ["Ga", 0.3333, 1.0, 0.4414], ["Ga", 0.1667, 0.1667, 0.4414], ["Ga", 0.3333, 0.5, 0.4414], ["Ga", 0.5, 0.8333, 0.4414], ["Ga", 0.5, 0.3333, 0.4414], ["Ga", 0.6667, 0.6667, 0.4414], ["Ga", 0.8333, 1.0, 0.4414], ["Ga", 0.6667, 0.1667, 0.4414], ["Ga", 0.8333, 0.5, 0.4414], ["Ga", 0.0, 0.8333, 0.4414], ["Ga", 1.0, 0.3333, 0.4414], ["N", 0.0, 0.5, 0.4275], ["N", 0.1667, 0.8333, 0.4275], ["N", 0.0, 0.0, 0.4275], ["N", 0.1667, 0.3333, 0.4275], ["N", 0.3333, 0.6667, 0.4275], ["N", 0.3333, 0.1667, 0.4275], ["N", 0.5, 0.5, 0.4275], ["N", 0.6667, 0.8333, 0.4275], ["N", 0.5, 0.0, 0.4275], ["N", 0.6667, 0.3333, 0.4275], ["N", 0.8333, 0.6667, 0.4275], ["N", 0.8333, 0.1667, 0.4275], ["Ga", 0.0, 0.5, 0.3848], ["Ga", 0.1667, 0.8333, 0.3848], ["Ga", 0.0, 0.0, 0.3848], ["Ga", 0.1667, 0.3333, 0.3848], ["Ga", 0.3333, 0.6667, 0.3848], ["Ga", 0.3333, 0.1667, 0.3848], ["Ga", 0.5, 0.5, 0.3848], ["Ga", 0.6667, 0.8333, 0.3848], ["Ga", 0.5, 0.0, 0.3848], ["Ga", 0.6667, 0.3333, 0.3848], ["Ga", 0.8333, 0.6667, 0.3848], ["Ga", 0.8333, 0.1667, 0.3848], ["N", 0.1667, 0.6667, 0.3709], ["N", 0.3333, 1.0, 0.3709], ["N", 0.1667, 0.1667, 0.3709], ["N", 0.3333, 0.5, 0.3709], ["N", 0.5, 0.8333, 0.3709], ["N", 0.5, 0.3333, 0.3709], ["N", 0.6667, 0.6667, 0.3709], ["N", 0.8333, 1.0, 0.3709], ["N", 0.6667, 0.1667, 0.3709], ["N", 0.8333, 0.5, 0.3709], ["N", 0.0, 0.8333, 0.3709], ["N", 1.0, 0.3333, 0.3709], ["H", 0.3333, 1.0, 0.3487], ["H", 0.1667, 0.1667, 0.3487], ["H", 0.3333, 0.5, 0.3487], ["H", 0.5, 0.8333, 0.3487], ["H", 0.6667, 0.6667, 0.3487], ["H", 0.6667, 0.1667, 0.3487], ["H", 0.8333, 0.5, 0.3487], ["H", 0.0, 0.8333, 0.3487], ["H", 1.0, 0.3333, 0.3487], ["Ga", 0.9947, 0.5041, 0.9985], ["Ga", 0.1609, 0.835, 0.0019], ["Ga", 0.9971, 0.9999, 0.9993], ["Ga", 0.1634, 0.3344, 0.9994], ["Ga", 0.3338, 0.6747, 0.9992], ["Ga", 0.33, 0.1719, 0.0016], ["Ga", 0.499, 0.5014, 0.0006], ["Ga", 0.6638, 0.8304, 0.9992], ["Ga", 0.4954, 0.0008, 0.9993], ["Ga", 0.6647, 0.3326, 0.003], ["Ga", 0.8298, 0.6641, 0.0015], ["Ga", 0.8261, 0.161, 0.9992], ["N", 0.1624, 0.6667, 0.0134], ["N", 0.3302, 0.0037, 0.0142], ["N", 0.1623, 0.1686, 0.0139], ["N", 0.3299, 0.5022, 0.0122], ["N", 0.4993, 0.837, 0.0143], ["N", 0.4989, 0.3363, 0.015], ["N", 0.6635, 0.6651, 0.0147], ["N", 0.8319, 0.9994, 0.0137], ["N", 0.6637, 0.1639, 0.0148], ["N", 0.8307, 0.4996, 0.0152], ["N", 0.9941, 0.834, 0.0143], ["N", 0.9962, 0.3344, 0.0118], ["Ga", 0.1661, 0.666, 0.0562], ["Ga", 0.334, 0.0006, 0.0567], ["Ga", 0.1657, 0.1667, 0.0567], ["Ga", 0.3329, 0.5006, 0.056], ["Ga", 0.5004, 0.8342, 0.0563], ["Ga", 0.5002, 0.3341, 0.0573], ["Ga", 0.6664, 0.6669, 0.0568], ["Ga", 0.833, 0.9998, 0.0562], ["Ga", 0.6664, 0.1653, 0.0569], ["Ga", 0.8337, 0.5002, 0.0572], ["Ga", 0.9991, 0.8338, 0.0568], ["Ga", 0.9991, 0.3334, 0.0556], ["N", 0.0, 0.5, 0.0705], ["N", 0.1667, 0.8333, 0.0705], ["N", 0.0, 0.0, 0.0705], ["N", 0.1667, 0.3333, 0.0705], ["N", 0.3333, 0.6667, 0.0705], ["N", 0.3333, 0.1667, 0.0705], ["N", 0.5, 0.5, 0.0705], ["N", 0.6667, 0.8333, 0.0705], ["N", 0.5, 0.0, 0.0705], ["N", 0.6667, 0.3333, 0.0705], ["N", 0.8333, 0.6667, 0.0705], ["N", 0.8333, 0.1667, 0.0705], ["Ga", 0.0, 0.5, 0.1131], ["Ga", 0.1667, 0.8333, 0.1131], ["Ga", 0.0, 0.0, 0.1131], ["Ga", 0.1667, 0.3333, 0.1131], ["Ga", 0.3333, 0.6667, 0.1131], ["Ga", 0.3333, 0.1667, 0.1131], ["Ga", 0.5, 0.5, 0.1131], ["Ga", 0.6667, 0.8333, 0.1131], ["Ga", 0.5, 0.0, 0.1131], ["Ga", 0.6667, 0.3333, 0.1131], ["Ga", 0.8333, 0.6667, 0.1131], ["Ga", 0.8333, 0.1667, 0.1131], ["N", 0.1667, 0.6667, 0.1271], ["N", 0.3333, 1.0, 0.1271], ["N", 0.1667, 0.1667, 0.1271], ["N", 0.3333, 0.5, 0.1271], ["N", 0.5, 0.8333, 0.1271], ["N", 0.5, 0.3333, 0.1271], ["N", 0.6667, 0.6667, 0.1271], ["N", 0.8333, 1.0, 0.1271], ["N", 0.6667, 0.1667, 0.1271], ["N", 0.8333, 0.5, 0.1271], ["N", 0.0, 0.8333, 0.1271], ["N", 1.0, 0.3333, 0.1271], ["Ga", 0.1667, 0.6667, 0.1697], ["Ga", 0.3333, 1.0, 0.1697], ["Ga", 0.1667, 0.1667, 0.1697], ["Ga", 0.3333, 0.5, 0.1697], ["Ga", 0.5, 0.8333, 0.1697], ["Ga", 0.5, 0.3333, 0.1697], ["Ga", 0.6667, 0.6667, 0.1697], ["Ga", 0.8333, 1.0, 0.1697], ["Ga", 0.6667, 0.1667, 0.1697], ["Ga", 0.8333, 0.5, 0.1697], ["Ga", 0.0, 0.8333, 0.1697], ["Ga", 1.0, 0.3333, 0.1697], ["N", 0.0, 0.5, 0.1836], ["N", 0.1667, 0.8333, 0.1836], ["N", 0.0, 0.0, 0.1836], ["N", 0.1667, 0.3333, 0.1836], ["N", 0.3333, 0.6667, 0.1836], ["N", 0.3333, 0.1667, 0.1836], ["N", 0.5, 0.5, 0.1836], ["N", 0.6667, 0.8333, 0.1836], ["N", 0.5, 0.0, 0.1836], ["N", 0.6667, 0.3333, 0.1836], ["N", 0.8333, 0.6667, 0.1836], ["N", 0.8333, 0.1667, 0.1836], ["Ga", 0.0, 0.5, 0.2263], ["Ga", 0.1667, 0.8333, 0.2263], ["Ga", 0.0, 0.0, 0.2263], ["Ga", 0.1667, 0.3333, 0.2263], ["Ga", 0.3333, 0.6667, 0.2263], ["Ga", 0.3333, 0.1667, 0.2263], ["Ga", 0.5, 0.5, 0.2263], ["Ga", 0.6667, 0.8333, 0.2263], ["Ga", 0.5, 0.0, 0.2263], ["Ga", 0.6667, 0.3333, 0.2263], ["Ga", 0.8333, 0.6667, 0.2263], ["Ga", 0.8333, 0.1667, 0.2263], ["N", 0.1667, 0.6667, 0.2402], ["N", 0.3333, 1.0, 0.2402], ["N", 0.1667, 0.1667, 0.2402], ["N", 0.3333, 0.5, 0.2402], ["N", 0.5, 0.8333, 0.2402], ["N", 0.5, 0.3333, 0.2402], ["N", 0.6667, 0.6667, 0.2402], ["N", 0.8333, 1.0, 0.2402], ["N", 0.6667, 0.1667, 0.2402], ["N", 0.8333, 0.5, 0.2402], ["N", 0.0, 0.8333, 0.2402], ["N", 1.0, 0.3333, 0.2402], ["H", 0.3333, 1.0, 0.2624], ["H", 0.1667, 0.1667, 0.2624], ["H", 0.3333, 0.5, 0.2624], ["H", 0.5, 0.8333, 0.2624], ["H", 0.6667, 0.6667, 0.2624], ["H", 0.6667, 0.1667, 0.2624], ["H", 0.8333, 0.5, 0.2624], ["H", 0.0, 0.8333, 0.2624], ["H", 1.0, 0.3333, 0.2624], ["N", 0.6575, 0.8193, 0.9585], ["Hf", 0.9486, 0.3577, 0.8792], ["Al", 0.1768, 0.3771, 0.8282], ["Al", 0.6203, 0.6401, 0.6775], ["O", 0.8109, 0.6655, 0.7604], ["Al", 0.1374, 0.111, 0.7797], ["Al", 0.4279, 0.9343, 0.7194], ["O", 0.991, 0.6613, 0.801], ["O", 0.1208, 0.4843, 0.8153], ["Al", 0.131, 0.6238, 0.7992], ["Al", 0.667, 0.8095, 0.8333], ["Al", 0.0683, 0.1326, 0.8834], ["O", 0.2755, 0.8022, 0.8004], ["Al", 0.6984, 0.4733, 0.7706], ["N", 0.7081, 0.4871, 0.8091], ["Al", 0.5517, 0.1284, 0.7754], ["Al", 0.8431, 0.6662, 0.8194], ["O", 0.4394, 0.0571, 0.6908], ["O", 0.9448, 0.4902, 0.959], ["O", 0.5933, 0.6751, 0.8617], ["O", 0.5288, 0.7894, 0.8091], ["O", 0.6507, 0.4998, 0.6905], ["O", 0.5586, 0.0967, 0.8892], ["N", 0.7008, 0.8784, 0.7553], ["O", 0.7088, 0.1558, 0.76], ["O", 0.0121, 0.9703, 0.904], ["Al", 0.3047, 0.8769, 0.9419], ["Al", 0.6154, 0.141, 0.6748], ["O", 0.3227, 0.4626, 0.8486], ["O", 0.5063, 0.6773, 0.7008], ["Al", 0.8278, 0.0807, 0.7667], ["Al", 0.0125, 0.1764, 0.6609], ["O", 0.161, 0.3118, 0.9565], ["O", 0.6276, 0.4079, 0.8677], ["O", 0.9562, 0.4151, 0.7063], ["O", 0.4001, 0.592, 0.7626], ["O", 0.2824, 0.7655, 0.9122], ["Al", 0.8155, 0.3198, 0.9466], ["Al", 0.5018, 0.3385, 0.6722], ["O", 0.134, 0.2255, 0.8055], ["O", 0.8396, 0.666, 0.6507], ["O", 0.2456, 0.2281, 0.9006], ["O", 0.2255, 0.463, 0.705], ["O", 0.9622, 0.0115, 0.7688], ["O", 0.3854, 0.5608, 0.9083], ["N", 0.4885, 0.0095, 0.9568], ["Al", 0.8689, 0.5809, 0.93], ["O", 0.0174, 0.5495, 0.6537], ["O", 0.8383, 0.1036, 0.8069], ["O", 0.0629, 0.1883, 0.6979], ["N", 0.6515, 0.3132, 0.6545], ["O", 0.1668, 0.3383, 0.6499], ["Al", 0.1917, 0.0001, 0.8393], ["O", 0.0992, 0.8193, 0.7531], ["N", 0.1396, 0.9724, 0.6964], ["O", 0.7051, 0.6027, 0.9131], ["O", 0.1539, 0.8495, 0.9621], ["Al", 0.8173, 0.3019, 0.7358], ["Al", 0.1247, 0.8166, 0.7155], ["O", 0.3823, 0.2613, 0.7042], ["N", 0.5407, 0.058, 0.8118], ["O", 0.4584, 0.4743, 0.6562], ["O", 0.9437, 0.2383, 0.7439], ["O", 0.9628, 0.6871, 0.6999], ["O", 0.3339, 0.7129, 0.9603], ["N", 0.819, 0.1522, 0.956], ["Al", 0.0498, 0.3297, 0.7139], ["O", 0.8616, 0.18, 0.6522], ["N", 0.817, 0.3886, 0.9102], ["O", 0.0885, 0.5507, 0.8755], ["O", 0.7784, 0.8044, 0.7009], ["Al", 0.9645, 0.638, 0.7614], ["Al", 0.979, 0.1048, 0.8269], ["Al", 0.4314, 0.8685, 0.8221], ["Al", 0.3442, 0.1351, 0.8936], ["O", 0.5046, 0.5121, 0.9588], ["O", 0.2362, 0.1774, 0.7479], ["Al", 0.3057, 0.4945, 0.6685], ["Hf", 0.8282, 0.4715, 0.6818], ["Al", 0.6909, 0.3698, 0.8359], ["O", 0.3613, 0.2168, 0.9616], ["O", 0.017, 0.0202, 0.9581], ["N", 0.643, 0.7795, 0.6511], ["N", 0.2557, 0.7695, 0.7048], ["Al", 0.6467, 0.2823, 0.8904], ["O", 0.1182, 0.597, 0.7598], ["O", 0.8343, 0.457, 0.7527], ["O", 0.1427, 0.8371, 0.8604], ["O", 0.198, 0.8506, 0.6499], ["O", 0.9987, 0.0151, 0.6494], ["N", 0.0352, 0.0091, 0.8507], ["O", 0.9942, 0.744, 0.9137], ["Al", 0.9874, 0.1591, 0.9432], ["O", 0.8508, 0.6839, 0.8594], ["O", 0.5454, 0.9904, 0.6484], ["Al", 0.2516, 0.9158, 0.7756], ["Al", 0.649, 0.8365, 0.7172], ["O", 0.2017, 0.0121, 0.7993], ["Al", 0.7097, 0.1139, 0.83], ["O", 0.6789, 0.9646, 0.853], ["Al", 0.9907, 0.8347, 0.8778], ["O", 0.8107, 0.6492, 0.9613], ["O", 0.9872, 0.2094, 0.9064], ["Al", 0.2107, 0.7322, 0.8763], ["N", 0.3884, 0.7816, 0.8596], ["Al", 0.6408, 0.9698, 0.9454], ["Al", 0.5408, 0.9364, 0.8793], ["O", 0.4351, 0.8226, 0.7475], ["Al", 0.5247, 0.7653, 0.7715], ["O", 0.6583, 0.3038, 0.9626], ["Al", 0.2868, 0.0138, 0.6708], ["O", 0.5582, 0.8693, 0.9128], ["Hf", 0.9327, 0.836, 0.6761], ["N", 0.3309, 0.6657, 0.6536], ["N", 0.3946, 0.0355, 0.7505], ["O", 0.0354, 0.2505, 0.8534], ["Al", 0.1905, 0.1467, 0.7101], ["O", 0.7055, 0.2631, 0.7045], ["Hf", 0.2832, 0.625, 0.7354], ["Al", 0.4021, 0.7112, 0.9261], ["N", 0.7762, 0.28, 0.8511], ["Al", 0.6684, 0.6657, 0.9461], ["Al", 0.4919, 0.1793, 0.9475], ["Al", 0.4106, 0.2057, 0.7395], ["Al", 0.0807, 0.918, 0.9341], ["Al", 0.6814, 0.5865, 0.8754], ["O", 0.3498, 0.173, 0.6508], ["O", 0.496, 0.2629, 0.9138], ["Hf", 0.3394, 0.3632, 0.934], ["Al", 0.4087, 0.6126, 0.8678], ["N", 0.7976, 0.8012, 0.8114], ["O", 0.5851, 0.9412, 0.6998], ["O", 0.3415, 0.1169, 0.8568], ["Al", 0.5172, 0.8244, 0.6661], ["Al", 0.1875, 0.6942, 0.6674], ["O", 0.267, 0.9995, 0.9203], ["O", 0.5533, 0.3026, 0.7625], ["Al", 0.8225, 0.8284, 0.7726]]}, "structure_after_r2scan": {"lattice_angstrom": [[9.567, 5.524, 0.0], [-9.567, 5.524, 0.0], [0.0, 0.0, 45.912]], "sites_fractional": [["Ga", 0.0026, 0.5041, 0.613], ["Ga", 0.1726, 0.8362, 0.6093], ["Ga", 0.9986, 0.9989, 0.6086], ["Ga", 0.169, 0.3364, 0.6087], ["Ga", 0.3367, 0.6687, 0.6118], ["Ga", 0.3368, 0.1689, 0.6106], ["Ga", 0.5001, 0.5016, 0.6115], ["Ga", 0.6672, 0.8254, 0.6125], ["Ga", 0.5082, 0.9987, 0.6096], ["Ga", 0.6654, 0.3289, 0.6137], ["Ga", 0.8335, 0.6625, 0.6105], ["Ga", 0.8334, 0.1657, 0.6122], ["N", 0.1685, 0.6672, 0.5972], ["N", 0.3398, 0.0032, 0.5971], ["N", 0.1684, 0.1671, 0.5968], ["N", 0.3363, 0.5019, 0.597], ["N", 0.5016, 0.8301, 0.5962], ["N", 0.5019, 0.3361, 0.5978], ["N", 0.668, 0.6601, 0.5963], ["N", 0.8311, 0.9977, 0.597], ["N", 0.671, 0.1686, 0.5969], ["N", 0.8338, 0.4958, 0.5981], ["N", 0.0024, 0.8327, 0.5973], ["N", 0.0009, 0.3367, 0.5977], ["Ga", 0.1668, 0.6658, 0.5548], ["Ga", 0.3349, 0.0007, 0.5544], ["Ga", 0.1673, 0.1668, 0.5542], ["Ga", 0.3347, 0.5012, 0.5544], ["Ga", 0.5003, 0.8326, 0.5545], ["Ga", 0.5013, 0.3346, 0.5551], ["Ga", 0.6666, 0.6659, 0.5545], ["Ga", 0.8316, 0.9996, 0.5548], ["Ga", 0.6678, 0.1676, 0.5548], ["Ga", 0.8332, 0.4987, 0.5554], ["Ga", 0.9999, 0.8328, 0.5543], ["Ga", 0.9991, 0.334, 0.555], ["N", 0.0, 0.5, 0.5406], ["N", 0.1667, 0.8333, 0.5406], ["N", 0.0, 0.0, 0.5406], ["N", 0.1667, 0.3333, 0.5406], ["N", 0.3333, 0.6667, 0.5406], ["N", 0.3333, 0.1667, 0.5406], ["N", 0.5, 0.5, 0.5406], ["N", 0.6667, 0.8333, 0.5406], ["N", 0.5, 0.0, 0.5406], ["N", 0.6667, 0.3333, 0.5406], ["N", 0.8333, 0.6667, 0.5406], ["N", 0.8333, 0.1667, 0.5406], ["Ga", 0.0, 0.5, 0.498], ["Ga", 0.1667, 0.8333, 0.498], ["Ga", 0.0, 0.0, 0.498], ["Ga", 0.1667, 0.3333, 0.498], ["Ga", 0.3333, 0.6667, 0.498], ["Ga", 0.3333, 0.1667, 0.498], ["Ga", 0.5, 0.5, 0.498], ["Ga", 0.6667, 0.8333, 0.498], ["Ga", 0.5, 0.0, 0.498], ["Ga", 0.6667, 0.3333, 0.498], ["Ga", 0.8333, 0.6667, 0.498], ["Ga", 0.8333, 0.1667, 0.498], ["N", 0.1667, 0.6667, 0.484], ["N", 0.3333, 1.0, 0.484], ["N", 0.1667, 0.1667, 0.484], ["N", 0.3333, 0.5, 0.484], ["N", 0.5, 0.8333, 0.484], ["N", 0.5, 0.3333, 0.484], ["N", 0.6667, 0.6667, 0.484], ["N", 0.8333, 1.0, 0.484], ["N", 0.6667, 0.1667, 0.484], ["N", 0.8333, 0.5, 0.484], ["N", 0.0, 0.8333, 0.484], ["N", 1.0, 0.3333, 0.484], ["Ga", 0.1667, 0.6667, 0.4414], ["Ga", 0.3333, 1.0, 0.4414], ["Ga", 0.1667, 0.1667, 0.4414], ["Ga", 0.3333, 0.5, 0.4414], ["Ga", 0.5, 0.8333, 0.4414], ["Ga", 0.5, 0.3333, 0.4414], ["Ga", 0.6667, 0.6667, 0.4414], ["Ga", 0.8333, 1.0, 0.4414], ["Ga", 0.6667, 0.1667, 0.4414], ["Ga", 0.8333, 0.5, 0.4414], ["Ga", 0.0, 0.8333, 0.4414], ["Ga", 1.0, 0.3333, 0.4414], ["N", 0.0, 0.5, 0.4275], ["N", 0.1667, 0.8333, 0.4275], ["N", 0.0, 0.0, 0.4275], ["N", 0.1667, 0.3333, 0.4275], ["N", 0.3333, 0.6667, 0.4275], ["N", 0.3333, 0.1667, 0.4275], ["N", 0.5, 0.5, 0.4275], ["N", 0.6667, 0.8333, 0.4275], ["N", 0.5, 0.0, 0.4275], ["N", 0.6667, 0.3333, 0.4275], ["N", 0.8333, 0.6667, 0.4275], ["N", 0.8333, 0.1667, 0.4275], ["Ga", 0.0, 0.5, 0.3848], ["Ga", 0.1667, 0.8333, 0.3848], ["Ga", 0.0, 0.0, 0.3848], ["Ga", 0.1667, 0.3333, 0.3848], ["Ga", 0.3333, 0.6667, 0.3848], ["Ga", 0.3333, 0.1667, 0.3848], ["Ga", 0.5, 0.5, 0.3848], ["Ga", 0.6667, 0.8333, 0.3848], ["Ga", 0.5, 0.0, 0.3848], ["Ga", 0.6667, 0.3333, 0.3848], ["Ga", 0.8333, 0.6667, 0.3848], ["Ga", 0.8333, 0.1667, 0.3848], ["N", 0.1667, 0.6667, 0.3709], ["N", 0.3333, 1.0, 0.3709], ["N", 0.1667, 0.1667, 0.3709], ["N", 0.3333, 0.5, 0.3709], ["N", 0.5, 0.8333, 0.3709], ["N", 0.5, 0.3333, 0.3709], ["N", 0.6667, 0.6667, 0.3709], ["N", 0.8333, 1.0, 0.3709], ["N", 0.6667, 0.1667, 0.3709], ["N", 0.8333, 0.5, 0.3709], ["N", 0.0, 0.8333, 0.3709], ["N", 1.0, 0.3333, 0.3709], ["H", 0.3333, 1.0, 0.3487], ["H", 0.1667, 0.1667, 0.3487], ["H", 0.3333, 0.5, 0.3487], ["H", 0.5, 0.8333, 0.3487], ["H", 0.6667, 0.6667, 0.3487], ["H", 0.6667, 0.1667, 0.3487], ["H", 0.8333, 0.5, 0.3487], ["H", 0.0, 0.8333, 0.3487], ["H", 1.0, 0.3333, 0.3487], ["Ga", 0.9957, 0.5026, 0.9985], ["Ga", 0.1616, 0.8341, 0.0017], ["Ga", 0.9979, 0.999, 0.9994], ["Ga", 0.1639, 0.3333, 0.9993], ["Ga", 0.3345, 0.6733, 0.9991], ["Ga", 0.3311, 0.1714, 0.0013], ["Ga", 0.4998, 0.501, 0.0004], ["Ga", 0.6659, 0.8301, 0.9992], ["Ga", 0.4955, 0.9995, 0.999], ["Ga", 0.6656, 0.3321, 0.0027], ["Ga", 0.8304, 0.6626, 0.0013], ["Ga", 0.8264, 0.1602, 0.999], ["N", 0.1634, 0.6662, 0.0134], ["N", 0.3307, 0.003, 0.0141], ["N", 0.1637, 0.1681, 0.0139], ["N", 0.3306, 0.5011, 0.0123], ["N", 0.5002, 0.8361, 0.0142], ["N", 0.4999, 0.336, 0.0148], ["N", 0.6645, 0.6641, 0.0147], ["N", 0.8334, 0.9995, 0.0139], ["N", 0.6638, 0.1632, 0.0147], ["N", 0.8314, 0.4986, 0.0152], ["N", 0.9947, 0.8329, 0.0142], ["N", 0.9969, 0.3332, 0.0121], ["Ga", 0.1661, 0.666, 0.0561], ["Ga", 0.334, 0.0007, 0.0565], ["Ga", 0.1659, 0.1667, 0.0565], ["Ga", 0.3329, 0.5005, 0.0559], ["Ga", 0.5005, 0.8342, 0.0562], ["Ga", 0.5004, 0.3342, 0.057], ["Ga", 0.6664, 0.6668, 0.0567], ["Ga", 0.8332, 0.9999, 0.0562], ["Ga", 0.6663, 0.1652, 0.0567], ["Ga", 0.8336, 0.5001, 0.0571], ["Ga", 0.999, 0.8337, 0.0567], ["Ga", 0.9992, 0.3333, 0.0556], ["N", 0.0, 0.5, 0.0705], ["N", 0.1667, 0.8333, 0.0705], ["N", 0.0, 0.0, 0.0705], ["N", 0.1667, 0.3333, 0.0705], ["N", 0.3333, 0.6667, 0.0705], ["N", 0.3333, 0.1667, 0.0705], ["N", 0.5, 0.5, 0.0705], ["N", 0.6667, 0.8333, 0.0705], ["N", 0.5, 0.0, 0.0705], ["N", 0.6667, 0.3333, 0.0705], ["N", 0.8333, 0.6667, 0.0705], ["N", 0.8333, 0.1667, 0.0705], ["Ga", 0.0, 0.5, 0.1131], ["Ga", 0.1667, 0.8333, 0.1131], ["Ga", 0.0, 0.0, 0.1131], ["Ga", 0.1667, 0.3333, 0.1131], ["Ga", 0.3333, 0.6667, 0.1131], ["Ga", 0.3333, 0.1667, 0.1131], ["Ga", 0.5, 0.5, 0.1131], ["Ga", 0.6667, 0.8333, 0.1131], ["Ga", 0.5, 0.0, 0.1131], ["Ga", 0.6667, 0.3333, 0.1131], ["Ga", 0.8333, 0.6667, 0.1131], ["Ga", 0.8333, 0.1667, 0.1131], ["N", 0.1667, 0.6667, 0.1271], ["N", 0.3333, 1.0, 0.1271], ["N", 0.1667, 0.1667, 0.1271], ["N", 0.3333, 0.5, 0.1271], ["N", 0.5, 0.8333, 0.1271], ["N", 0.5, 0.3333, 0.1271], ["N", 0.6667, 0.6667, 0.1271], ["N", 0.8333, 1.0, 0.1271], ["N", 0.6667, 0.1667, 0.1271], ["N", 0.8333, 0.5, 0.1271], ["N", 0.0, 0.8333, 0.1271], ["N", 1.0, 0.3333, 0.1271], ["Ga", 0.1667, 0.6667, 0.1697], ["Ga", 0.3333, 1.0, 0.1697], ["Ga", 0.1667, 0.1667, 0.1697], ["Ga", 0.3333, 0.5, 0.1697], ["Ga", 0.5, 0.8333, 0.1697], ["Ga", 0.5, 0.3333, 0.1697], ["Ga", 0.6667, 0.6667, 0.1697], ["Ga", 0.8333, 1.0, 0.1697], ["Ga", 0.6667, 0.1667, 0.1697], ["Ga", 0.8333, 0.5, 0.1697], ["Ga", 0.0, 0.8333, 0.1697], ["Ga", 1.0, 0.3333, 0.1697], ["N", 0.0, 0.5, 0.1836], ["N", 0.1667, 0.8333, 0.1836], ["N", 0.0, 0.0, 0.1836], ["N", 0.1667, 0.3333, 0.1836], ["N", 0.3333, 0.6667, 0.1836], ["N", 0.3333, 0.1667, 0.1836], ["N", 0.5, 0.5, 0.1836], ["N", 0.6667, 0.8333, 0.1836], ["N", 0.5, 0.0, 0.1836], ["N", 0.6667, 0.3333, 0.1836], ["N", 0.8333, 0.6667, 0.1836], ["N", 0.8333, 0.1667, 0.1836], ["Ga", 0.0, 0.5, 0.2263], ["Ga", 0.1667, 0.8333, 0.2263], ["Ga", 0.0, 0.0, 0.2263], ["Ga", 0.1667, 0.3333, 0.2263], ["Ga", 0.3333, 0.6667, 0.2263], ["Ga", 0.3333, 0.1667, 0.2263], ["Ga", 0.5, 0.5, 0.2263], ["Ga", 0.6667, 0.8333, 0.2263], ["Ga", 0.5, 0.0, 0.2263], ["Ga", 0.6667, 0.3333, 0.2263], ["Ga", 0.8333, 0.6667, 0.2263], ["Ga", 0.8333, 0.1667, 0.2263], ["N", 0.1667, 0.6667, 0.2402], ["N", 0.3333, 1.0, 0.2402], ["N", 0.1667, 0.1667, 0.2402], ["N", 0.3333, 0.5, 0.2402], ["N", 0.5, 0.8333, 0.2402], ["N", 0.5, 0.3333, 0.2402], ["N", 0.6667, 0.6667, 0.2402], ["N", 0.8333, 1.0, 0.2402], ["N", 0.6667, 0.1667, 0.2402], ["N", 0.8333, 0.5, 0.2402], ["N", 0.0, 0.8333, 0.2402], ["N", 1.0, 0.3333, 0.2402], ["H", 0.3333, 1.0, 0.2624], ["H", 0.1667, 0.1667, 0.2624], ["H", 0.3333, 0.5, 0.2624], ["H", 0.5, 0.8333, 0.2624], ["H", 0.6667, 0.6667, 0.2624], ["H", 0.6667, 0.1667, 0.2624], ["H", 0.8333, 0.5, 0.2624], ["H", 0.0, 0.8333, 0.2624], ["H", 1.0, 0.3333, 0.2624], ["N", 0.6649, 0.8209, 0.9587], ["Hf", 0.9501, 0.356, 0.8789], ["Al", 0.1772, 0.3719, 0.8283], ["Al", 0.6234, 0.6411, 0.6776], ["O", 0.8132, 0.6621, 0.7604], ["Al", 0.1405, 0.1079, 0.7799], ["Al", 0.4304, 0.9327, 0.7199], ["O", 0.9934, 0.6574, 0.8012], ["O", 0.1215, 0.4791, 0.8153], ["Al", 0.1328, 0.6195, 0.7992], ["Al", 0.6698, 0.8053, 0.8331], ["Al", 0.0667, 0.1303, 0.8831], ["O", 0.2778, 0.798, 0.8007], ["Al", 0.7013, 0.4706, 0.7708], ["N", 0.7084, 0.485, 0.8093], ["Al", 0.555, 0.1252, 0.7756], ["Al", 0.8457, 0.6627, 0.8196], ["O", 0.4406, 0.0553, 0.6914], ["O", 0.9468, 0.4865, 0.9595], ["O", 0.5942, 0.6708, 0.8615], ["O", 0.5314, 0.7857, 0.8091], ["O", 0.6522, 0.4996, 0.6905], ["O", 0.5662, 0.0924, 0.8899], ["N", 0.7051, 0.8769, 0.7553], ["O", 0.7117, 0.1524, 0.76], ["O", 0.0094, 0.9691, 0.9043], ["Al", 0.3032, 0.8775, 0.9411], ["Al", 0.6151, 0.1381, 0.6752], ["O", 0.3242, 0.4576, 0.8484], ["O", 0.5097, 0.6776, 0.7013], ["Al", 0.8312, 0.078, 0.7668], ["Al", 0.0143, 0.1735, 0.6611], ["O", 0.1617, 0.3099, 0.9566], ["O", 0.6274, 0.4033, 0.8676], ["O", 0.9596, 0.4135, 0.7066], ["O", 0.4047, 0.5898, 0.7625], ["O", 0.2786, 0.7625, 0.9121], ["Al", 0.8177, 0.3192, 0.9463], ["Al", 0.5034, 0.338, 0.6726], ["O", 0.1363, 0.2215, 0.8057], ["O", 0.84, 0.6655, 0.6508], ["O", 0.2445, 0.2275, 0.9006], ["O", 0.2286, 0.4606, 0.7049], ["O", 0.9655, 0.009, 0.7691], ["O", 0.3822, 0.5556, 0.9079], ["N", 0.4872, 0.0069, 0.9565], ["Al", 0.8647, 0.5785, 0.9291], ["O", 0.0161, 0.5467, 0.6538], ["O", 0.841, 0.1008, 0.807], ["O", 0.0652, 0.1866, 0.6981], ["N", 0.6517, 0.3108, 0.6547], ["O", 0.167, 0.3361, 0.6499], ["Al", 0.194, 0.9979, 0.8396], ["O", 0.1021, 0.8162, 0.7535], ["N", 0.1428, 0.9708, 0.6972], ["O", 0.704, 0.5992, 0.913], ["O", 0.1543, 0.8493, 0.9621], ["Al", 0.8208, 0.2992, 0.7361], ["Al", 0.128, 0.8147, 0.716], ["O", 0.3849, 0.2603, 0.7046], ["N", 0.5437, 0.0549, 0.8121], ["O", 0.4581, 0.4716, 0.6562], ["O", 0.9473, 0.2363, 0.7441], ["O", 0.9666, 0.6853, 0.7001], ["O", 0.3347, 0.7079, 0.9603], ["N", 0.8188, 0.1499, 0.9561], ["Al", 0.0531, 0.3282, 0.7142], ["O", 0.863, 0.1758, 0.6521], ["N", 0.8179, 0.3888, 0.91], ["O", 0.0912, 0.5486, 0.8753], ["O", 0.7822, 0.806, 0.7003], ["Al", 0.9671, 0.6349, 0.7615], ["Al", 0.9805, 0.0991, 0.8267], ["Al", 0.4344, 0.8651, 0.822], ["Al", 0.3419, 0.1347, 0.8936], ["O", 0.5038, 0.5122, 0.9588], ["O", 0.2393, 0.1758, 0.7483], ["Al", 0.3058, 0.4916, 0.6684], ["Hf", 0.8292, 0.4691, 0.6826], ["Al", 0.6883, 0.3644, 0.8355], ["O", 0.3636, 0.2169, 0.9615], ["O", 0.0181, 0.0191, 0.9584], ["N", 0.6389, 0.7757, 0.6509], ["N", 0.2592, 0.7681, 0.7049], ["Al", 0.6488, 0.2774, 0.8898], ["O", 0.1225, 0.5937, 0.7599], ["O", 0.8374, 0.454, 0.7528], ["O", 0.144, 0.8353, 0.8606], ["O", 0.1965, 0.8486, 0.6504], ["O", 0.0008, 0.0122, 0.6496], ["N", 0.0373, 0.0059, 0.8511], ["O", 0.9924, 0.743, 0.9138], ["Al", 0.9868, 0.156, 0.943], ["O", 0.8522, 0.6804, 0.8597], ["O", 0.5441, 0.9887, 0.6487], ["Al", 0.2541, 0.9126, 0.7761], ["Al", 0.6529, 0.8371, 0.7172], ["O", 0.2038, 0.0088, 0.7997], ["Al", 0.7127, 0.1106, 0.8302], ["O", 0.6818, 0.96, 0.8531], ["Al", 0.9911, 0.8342, 0.8777], ["O", 0.8084, 0.6436, 0.9613], ["O", 0.9873, 0.2088, 0.9065], ["Al", 0.2124, 0.7306, 0.8758], ["N", 0.3907, 0.7779, 0.8597], ["Al", 0.6402, 0.9656, 0.945], ["Al", 0.5447, 0.9317, 0.8794], ["O", 0.439, 0.8205, 0.7476], ["Al", 0.5289, 0.7629, 0.7715], ["O", 0.6597, 0.3022, 0.9624], ["Al", 0.289, 0.0121, 0.6711], ["O", 0.5544, 0.8604, 0.9131], ["Hf", 0.9377, 0.8345, 0.6763], ["N", 0.3295, 0.6629, 0.6538], ["N", 0.3969, 0.0327, 0.751], ["O", 0.0354, 0.2458, 0.8535], ["Al", 0.1932, 0.146, 0.7105], ["O", 0.7091, 0.2604, 0.7046], ["Hf", 0.2886, 0.6234, 0.7353], ["Al", 0.3953, 0.705, 0.9255], ["N", 0.7764, 0.2775, 0.8513], ["Al", 0.6688, 0.6644, 0.9459], ["Al", 0.4939, 0.1787, 0.9472], ["Al", 0.4133, 0.2034, 0.7399], ["Al", 0.0777, 0.9151, 0.934], ["Al", 0.6821, 0.5821, 0.8751], ["O", 0.3503, 0.1703, 0.651], ["O", 0.4964, 0.2587, 0.9133], ["Hf", 0.3392, 0.3618, 0.9338], ["Al", 0.4098, 0.6087, 0.8672], ["N", 0.8013, 0.7984, 0.8115], ["O", 0.5872, 0.9406, 0.6998], ["O", 0.3443, 0.1149, 0.8571], ["Al", 0.5155, 0.8223, 0.6664], ["Al", 0.1862, 0.6916, 0.6677], ["O", 0.2644, 0.9984, 0.92], ["O", 0.5574, 0.2997, 0.7626], ["Al", 0.8259, 0.8256, 0.7727]]}, "definitions": "The barrier for holes is the channel's valence edge less the insulator's, and that for electrons is the insulator's conduction edge less the channel's. By our own rule, the glass's valence edge passes over one filled level for every 20 anions, which in oxides usually puts it 0.2 to 0.7 eV under the highest, and with nitrogen can put it further. Its conduction edge passes over up to as many empty levels that are spread over fewer than ten atoms.", "run_times": ["r²SCAN and HSE06 on the channel's crystal (4 atoms): 11 s on 16 vCPUs (Intel Xeon).", "melt, quench and vibrations of the glass with PET-MAD, 6 runs (123 atoms): 1,410 to 1,506 s each on 4 vCPUs (Intel Xeon).", "r²SCAN relaxation of the glass in the DFT code, 6 runs (123 atoms): 145 to 904 s each on 16 vCPUs (AMD EPYC, Intel Xeon).", "levels of the glass in the DFT code, once with HSE06 and twice with dielectric-dependent PBE0, 6 runs (123 atoms): 229 to 490 s each on 16 vCPUs (AMD EPYC, Intel Xeon).", "melt and quench of the insulator on the channel with PET-MAD, 10 runs (306 atoms): 625 to 2,075 s each on 16 vCPUs (AMD EPYC, Intel Xeon).", "r²SCAN relaxation of the stack in the DFT code, 10 runs (396 atoms): 451 to 1,004 s each on 16 vCPUs (Intel Xeon)."]}